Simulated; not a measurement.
{"formula": "KBiCu2S3", "space_group": "P-1", "property": "spin–orbit splittings at the band edges", "method": {"name": "r²SCAN with spin–orbit coupling", "program": "dft", "known_error": "In our tests on 11 semiconductors with no atom heavier than tellurium, r²SCAN's split-off energies were typically 5% under the measured ones (in Carrier and Wei, arXiv:cond-mat/0403409), while its gaps are usually too narrow, and its spin splittings have had only one test against measurement (Sakano et al., arXiv:1205.3005)."}, "notes": ["The bands, and so the gap, were made self-consistent with spin–orbit coupling, with no atom moved.", "The crystal has an inversion, which with time reversal keeps every level twofold, so no band's spins are split.", "The remaining notes are on the crystal's structure and ground state.", "r²SCAN puts Cu's and Ag's filled d levels too high, so such a compound's gap is typically 0.6 to 1.1 eV too narrow, and can close.", "With spin–orbit coupling a gap in r²SCAN is usually too narrow, so it needn't be nearer the real one than the gap without."], "caution": "The crystal's structure or ground state is in some doubt; see the notes after the results.", "values": {"r²SCAN_gap_without_the_coupling_eV": 0.81, "r²SCAN_gap_with_the_coupling_eV": 0.65, "valence_top_at": "Γ", "conduction_bottom_at": "Γ", "valence_spin_splitting_meV": 0, "valence_spin_splitting_coefficient_α_eV_Å": 0, "conduction_spin_splitting_meV": 0, "conduction_spin_splitting_coefficient_α_eV_Å": 0}, "structure": {"cell": {"a": 6.469, "b": 9.231, "c": 10.506, "alpha": 89.94, "beta": 90.67, "gamma": 90.91}, "sites": [["K", "2i", 0.1971, 0.4237, 0.1351], ["K", "2i", 0.298, 0.5663, 0.6255], ["Bi", "2i", 0.0328, 0.8164, 0.3519], ["Bi", "2i", 0.4678, 0.96, 0.8476], ["Cu", "2i", 0.0081, 0.8704, 0.6731], ["Cu", "2i", 0.0773, 0.8383, 0.0418], ["Cu", "2i", 0.4226, 0.1613, 0.5338], ["Cu", "2i", 0.4769, 0.2786, 0.8649], ["S", "2i", 0.1282, 0.0687, 0.1382], ["S", "2i", 0.1344, 0.3163, 0.8423], ["S", "2i", 0.1569, 0.2967, 0.4477], ["S", "2i", 0.3394, 0.9273, 0.6158], ["S", "2i", 0.3463, 0.714, 0.9484], ["S", "2i", 0.385, 0.6874, 0.3298]], "relaxed_in": "r²SCAN", "starting_structure": "a calculated one from the Materials Project"}, "ground_state": {"method": "r²SCAN", "program": "dft", "energy_above_hull_meV_per_atom": 35, "magnetic_order": "none"}, "notes_on_the_results": {"notes": ["Without the coupling, neither edge is a threefold level that lies clear of the other bands, so no split-off energy is given.", "The remaining notes are on the crystal's structure and ground state.", "The ground state's band edges weren't searched for again with spin–orbit coupling, so its gap with that may be too wide."]}, "run_times": {"this_property": ["r²SCAN+SOC single point with band energies (28 atoms, 24 k-points, with a search for the band edges over many further k-points): 43 s on 16 vCPUs (AMD EPYC)."]}}